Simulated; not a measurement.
{"formula": "Rb3Au3Sb2", "space_group": "R-3m", "property": "lattice thermal conductivity", "of": {"temperature_K": 300}, "method": {"name": "the phonons' Boltzmann equation with three-phonon, four-phonon and isotope scattering, and wave-like tunnelling between branches, on forces from r²SCAN+rVV10", "program": "The DFT code, phono3py 4.13 and FourPhonon 1.3, with our own scripts for the force constants", "known_error": "In our tests near 300 K, some in PBEsol, crystals that were too anharmonic for this method or had imaginary modes came out at 0.3 to 4 times the measured value."}, "notes": ["Wavevectors q are in the reciprocal axes of the conventional cell.", "The values leave out spin–orbit coupling.", "The remaining notes are on the crystal's structure and ground state.", "The gap in r²SCAN+rVV10 is typically 20 to 30% too narrow, by our tests."], "caution": "Some of these results are doubtful; see the notes after them.", "structure": {"cell": {"a": 6.406, "c": 21.78}, "sites": [["Rb", "3a", 0, 0, 0], ["Rb", "6c", 0, 0, 0.4198], ["Au", "9d", 0.5, 0, 0.5], ["Sb", "6c", 0, 0, 0.255]], "relaxed_in": "r²SCAN+rVV10", "starting_structure": "a measured one from the Crystallography Open Database"}, "values": {"conductivity_W_per_m_K": null}, "ground_state": {"method": "r²SCAN+rVV10", "program": "dft", "energy_above_hull_meV_per_atom": 0, "magnetic_order": "none"}, "notes_on_the_results": {"notes": ["The conductivity isn't settled, since at 300 K the calculated widths of its phonons are on average 26.9% of their frequencies, counting none as over 100%, and we trust this perturbation theory only up to 8%. Without four-phonon scattering, whose calculated rates are unsure once they are so high, the mean width would be 7.7%. The fitted force constants give no imaginary phonon.", "The solution itself came to 0.17 W/(m K), as a mean over directions. That and the figures below may be far off, and count as no values. In our tests, crystals that were too anharmonic mostly came out at 0.4 to 0.9 times their measured conductivities, but CuI at 4 times. The force constants were fitted to the forces in 108 randomly displaced supercells, with Born charges found by perturbation theory with r²SCAN.", "By direction, the solution came to 0.17 W/(m K) in the plane of a and b, and 0.17 along c.", "The heat capacity is 1.26 MJ/(m³ K). In displacements as large as classical thermal motion's, the cubic forces are 27% of the harmonic ones. The strongest bonds set that figure, which says little of a loosely held atom. Over all the modes, most of which carry little heat, the phonons' widths are on average 26.9% of their frequencies, and would be 7.7% without four-phonon scattering. Four-phonon collisions make 45% of the scattering of those that carry the heat.", "Half of the heat is carried by phonons below 16 cm⁻¹, and nine tenths below 143, in a spectrum that reaches 195 and whose widest gap runs from 102 to 120. Half is carried by free paths of over 1.9 nm, in modes that hold 0.78% of the heat capacity. Half is carried by phonons that are faster than 0.98 km/s, and half by those that live longer than 1.7 ps. These medians follow whichever modes still carry the heat, so more scattering can raise them.", "By frequency, in steps of 20 cm⁻¹ from zero, the shares of the heat are 56, 8, 10, 5, 6, 1, 4, 4 and 4%, with 2% above 180. By branch, counted from the lowest at each wavevector, the first 6 carry 20, 29, 8, 1, 1 and 3%, and the other 18 together 38%.", "These are the 8 modes with the largest shares of the heat on this mesh of 1,521 wavevectors, each with its number of equivalent wavevectors, its frequency, speed and lifetime, and their joint share: branch 2 at q = (1/13, 0, 0), ×6, 6 cm⁻¹, 1.4 km/s, 36 ps, 8.9%; branch 3 at q = (1/13, 0, 0), ×6, 10 cm⁻¹, 2.2 km/s, 6.0 ps, 4.0%; branch 2 at q = (0, 1/13, 1/3), ×6, 9 cm⁻¹, 1.4 km/s, 15 ps, 3.8%; branch 2 at q = (1/13, 0, 1/3), ×6, 10 cm⁻¹, 1.4 km/s, 13 ps, 3.1%; branch 1 at q = (1/13, 0, 0), ×6, 5 cm⁻¹, 1.3 km/s, 12 ps, 3.0%; branch 2 at q = (0, 0, 1/3), ×2, 6 cm⁻¹, 1.2 km/s, 26 ps, 2.3%; branch 1 at q = (0, 0, 1/3), ×2, 6 cm⁻¹, 1.2 km/s, 26 ps, 2.3%; branch 1 at q = (1/13, 0, 1/3), ×6, 8 cm⁻¹, 1.3 km/s, 8.4 ps, 1.9%. The modes nearest Γ also stand for the longer waves that the mesh misses, so their shares, and those of the lowest frequencies, depend on the mesh. The four-phonon rates are sampled at random, so the lifetime and share of a mode that is scattered mostly that way can be far off.", "It would be 71% higher without four-phonon scattering, the same with one isotope of each element, and the same by relaxation times. Tunnelling between modes gives 55% of it, or 0.09 W/(m K), which is left out of the shares of the heat above. Our own correction for the longest sound waves, which phono3py's mesh samples poorly, gives 6% of the conductivity. In grains of 100 nm, whose walls scatter every phonon, it is 0.16 W/(m K), or 94% as much. That includes 0.09 W/(m K) of tunnelling, which was calculated again with the walls' scattering added to the modes' widths. Of the heat in those grains, tunnelling aside, half is carried below 19 cm⁻¹ and nine tenths below 145, and the lowest three branches carry 53%. With tunnelling, the conductivity within such a grain is 0.16 W/(m K) along a, 0.16 along b and 0.16 along c. Tunnelling isn't calculated again for the mean values without four-phonon scattering and with one isotope of each element, but is held at 0.09 W/(m K).", "By the fitted force constants, the lowest optical mode at Γ is 28 cm⁻¹, with 98% of its kinetic energy on Au; and the lowest mode of the waves that double the cell, at q = (0, 1/2, 1), is 15 cm⁻¹, moving the atoms mostly perpendicular to c, with 78% of its kinetic energy on Au and 16% on Sb. Under 40 cm⁻¹ the fit can be off by tens of cm⁻¹, and can hide a weak instability. A mode can be low because its atoms are heavy, so these shares needn't show which atom is held most loosely.", "At 300 K its phonons are strongly damped. Heat then also shifts their frequencies, which is left out, and can change the value by a third or more.", "A separate calculation of its harmonic spectrum, by frozen waves, found no imaginary mode at its own wavevectors."]}, "run_times": {"this_property": ["Drawing of randomly displaced supercells: 1 s on 4 vCPUs (Intel Xeon).", "r²SCAN+rVV10 single point, 100 runs: from 9 s (40 atoms, 4 k-points) to 28 s (40 atoms, 12 k-points) on 16 vCPUs (AMD EPYC), summing to 25 min.", "r²SCAN+rVV10 single point, 12 runs (24 atoms): from 22 s to 29 s (both of those: 2×2×2 k-mesh) on 4 vCPUs (AMD EPYC), summing to 5.0 min.", "r²SCAN DFPT permittivity and Born charges with their ground state (8 atoms, 108 k-points, 256-point k-mesh for the density and further k-points of its own for the field's response): 46 s on 16 vCPUs (AMD EPYC).", "phono3py and FourPhonon, phonon Boltzmann transport with three-phonon scattering and randomly sampled four-phonon processes, after a fit of force constants to given forces (8 atoms, 1,521 three-phonon q-points): 3.0 min on 16 vCPUs (Intel Xeon).", "Together these used 7.9 vCPU-hours."]}}